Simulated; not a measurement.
{"formula": "LiMoO2(PO4)", "space_group": "Pbcn", "property": "electric field gradients and quadrupole couplings", "method": {"name": "r²SCAN", "program": "dft", "known_error": "In our tests on 74 crystals, 83 quadrupole couplings of various elements lay typically 10% from the measured ones, and within 25% four times in five, though small ones can be far off."}, "notes": ["The gradients are for atoms at rest. Vzz is the tensor's principal value of largest size. A coupling is the size of eQVzz/h, for the isotope's tabulated quadrupole moment Q (Stone, IAEA, INDC(NDS)-0833, 2021). A site's number counts its element's sites in the structure's order.", "The remaining notes are on the crystal's structure and ground state.", "The gap in r²SCAN is typically 20 to 30% too narrow, by our tests."], "caution": "Some of these results are doubtful; see the notes after them.", "values": {"sites": {"Li": {"Vzz_1e21_V_per_m2": -0.08, "asymmetry": 0.9, "Vzz_axis": "towards a neighbouring O", "isotope": "7Li", "quadrupole_coupling_size_MHz": 0.077, "highest_NQR_line_MHz": 0.044}, "Mo": {"Vzz_1e21_V_per_m2": 9.74, "asymmetry": 0.92, "isotope": "95Mo", "quadrupole_coupling_size_MHz": 5.18, "highest_NQR_line_MHz": 1.39}, "P": {"Vzz_1e21_V_per_m2": -2.69, "asymmetry": 0.99}, "O1": {"Vzz_1e21_V_per_m2": 11.1, "asymmetry": 0.12, "isotope": "17O", "quadrupole_coupling_size_MHz": 6.9, "highest_NQR_line_MHz": 2.06}, "O2": {"Vzz_1e21_V_per_m2": 5.91, "asymmetry": 0.25, "isotope": "17O", "quadrupole_coupling_size_MHz": 3.66, "highest_NQR_line_MHz": 1.08}, "O3": {"Vzz_1e21_V_per_m2": 5.07, "asymmetry": 0.3, "isotope": "17O", "quadrupole_coupling_size_MHz": 3.14, "highest_NQR_line_MHz": 0.925}, "O4": {"Vzz_1e21_V_per_m2": 10.4, "asymmetry": 0.2, "isotope": "17O", "quadrupole_coupling_size_MHz": 6.45, "highest_NQR_line_MHz": 1.92}, "O5": {"Vzz_1e21_V_per_m2": 9.89, "asymmetry": 0.37, "isotope": "17O", "quadrupole_coupling_size_MHz": 6.13, "highest_NQR_line_MHz": 1.79}, "O6": {"Vzz_1e21_V_per_m2": 10.1, "asymmetry": 0.62, "isotope": "17O", "quadrupole_coupling_size_MHz": 6.27, "highest_NQR_line_MHz": 1.77}}}, "structure": {"cell": {"a": 12.244, "b": 8.873, "c": 8.836}, "sites": [["Li", "8d", 0.1697, 0.1182, 0.1682], ["Mo", "8d", 0.1215, 0.2489, 0.5302], ["P", "8d", 0.1429, 0.3679, 0.9046], ["O", "8d", 0.0238, 0.3103, 0.9166], ["O", "8d", 0.1007, 0.1956, 0.3475], ["O", "8d", 0.1201, 0.0795, 0.622], ["O", "8d", 0.1507, 0.4737, 0.4645], ["O", "8d", 0.18, 0.357, 0.7405], ["O", "8d", 0.2111, 0.2587, 0.0052]], "relaxed_in": "r²SCAN", "starting_structure": "a measured one from the Crystallography Open Database"}, "ground_state": {"method": "r²SCAN", "program": "dft", "energy_above_hull_meV_per_atom": 0, "magnetic_order": "none"}, "notes_on_the_results": {"notes": ["Where the asymmetry is near 1, Vzz's sign and axis say little."]}, "run_times": {"this_property": ["r²SCAN single point with electric field gradients (72 atoms, 36 k-points): 14 s on 16 vCPUs (AMD EPYC)."]}}